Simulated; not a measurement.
{"formula": "CsSnSe3", "space_group": "P-1", "property": "refractive index and optical absorption", "method": {"name": "r²SCAN+rVV10 by independent particles, moved to HSE06's gap, without excitons, local fields, phonons or spin–orbit coupling", "program": "dft", "known_error": "In our tests on 54 crystals with direct gaps over 1.2 eV, it missed the refractive index measured below the gap by 3% on average, while Abbe numbers were about a quarter too high, and absorption near the edge was often only half the measured."}, "notes": ["Local fields, which are strong in a molecule or a molecular ion, would lower the index most along its bonds, and can halve the birefringence.", "The onsets share the error of HSE06's gap. In our tests on 150 semiconductors to which it gave 1 to 4 eV, HSE06 missed the measured gap by 0.3 eV on average, and was up to about 1 eV too narrow in ionic ones.", "Coordinates of k are in the reciprocal axes of the conventional cell.", "The remaining notes are on the crystal's structure and ground state.", "The gap in r²SCAN+rVV10 is typically 20 to 30% too narrow, by our tests."], "values": {"refractive_index_at_long_wavelengths": 2.45, "electronic_permittivity": 6.0, "refractive_index_at_589_nm": 2.76, "refractive_index_at_589_nm_by_polarisation": {"at 4° from b": 2.39, "at 16° from a": 2.82, "nearly perpendicular to the ab plane": 3.03}, "birefringence_at_long_wavelengths": 0.386, "birefringence_at_589_nm": 0.636, "abbe_number": null, "onset_of_direct_absorption_at_1_per_μm_eV": 2.25, "onset_above_band_gap_eV": 0.36, "onset_of_direct_absorption_at_10_per_μm_eV": 2.71, "direct_absorption_at_589_nm_per_μm": 0, "efficiency_of_an_ideal_solar_cell_0.5_μm_thick_by_direct_absorption_percent": 14.3}, "structure": {"cell": {"a": 7.13, "b": 7.11, "c": 8.081, "alpha": 93.56, "beta": 115.83, "gamma": 109.25}, "sites": [["Cs", "2i", 0.2309, 0.1891, 0.3692], ["Sn", "2i", 0.2237, 0.5144, 0.9272], ["Se", "2i", 0.1851, 0.6227, 0.6149], ["Se", "2i", 0.228, 0.6984, 0.2116], ["Se", "2i", 0.3358, 0.209, 0.9477]], "relaxed_in": "r²SCAN+rVV10", "starting_structure": "a calculated one from the Materials Project"}, "ground_state": {"method": "r²SCAN+rVV10", "program": "dft", "energy_above_hull_meV_per_atom": 0, "magnetic_order": "none"}, "notes_on_the_results": {"notes": ["Every transition is moved up by 0.56 eV, which makes the least direct gap 2.14 eV, as in HSE06. The band gap in HSE06 is 1.89 eV, and without phonons nothing is absorbed between the two.", "The transition across r²SCAN+rVV10's least direct gap, at the zone-boundary point k = (0, 0.5, 0), is weak: its Kane energy 2|p|²/m is 0.08 eV, as a mean over polarisations. The first transition at that point whose mean Kane energy is 1 eV or more lies 1.63 eV higher.", "Some polarisation reaches 1 per μm at 2.18 eV, and at 2.58 eV all of them do, a spread of 0.40 eV.", "Up to 9 eV, the mean ε₂, smoothed, has peaks of 5.4 at 3.4 eV and 7.7 at 5.5 eV.", "The mean index rises by 0.4062 from 656 to 486 nm, for an Abbe number of 4.3, which doesn't count, since the crystal absorbs at or near those wavelengths.", "Sunlight (AM1.5G) offers 17.2 mA/cm² above the band gap of 1.89 eV, of which a film 500 nm thick on a mirror, with no reflection at its front, absorbs 9.8. With only the radiative loss of a perfect absorber with that gap, a film's efficiency would be 14.3%."]}, "run_times": {"this_property": ["HSE06 single point with band energies (10 atoms, 48 k-points, bands at 1 k-point): 3.0 min on 32 vCPUs (AMD EPYC).", "r²SCAN+rVV10 single point with independent-particle optics, 2 runs (10 atoms, 48 k-points): 49 s (1 k-point for the optics, 21 empty bands) and 16 min (59 empty bands) on 4 vCPUs (Intel Xeon).", "Together these used 2.7 vCPU-hours."]}}